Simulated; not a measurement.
{"formula": "CaZnH4", "space_group": "Cmcm", "property": "band gap", "method": {"name": "HSE06, without phonons or spin–orbit coupling, but for the values that name the coupling", "program": "dft", "known_error": "In our tests on crystals other than halides to which it gave 4 to 6 eV, HSE06 missed 14 measured band gaps by 0.4 eV on average, nearly always too narrow, and 28 edges of absorption by as much, either way."}, "notes": ["HSE06's band edges were sought on its k-mesh, at points where the ground state's bands lie at or near their edges, and where its own levels pointed to a narrower gap. So a place that symmetry doesn't fix is usually taken from those bands, and is only rough.", "Coordinates of k are in the reciprocal axes of the conventional cell."], "structure": {"cell": {"a": 6.799, "b": 6.131, "c": 6.969}, "sites": [["Ca", "4c", 0, 0.1432, 0.25], ["Zn", "4c", 0, 0.646, 0.25], ["H", "8f", 0, 0.1806, 0.5719], ["H", "8g", 0.1873, 0.4823, 0.25]], "relaxed_in": "r²SCAN", "starting_structure": "a calculated one, made by putting other elements into a structure from the Materials Project or the Crystallography Open Database and relaxing it with the learned potential PET-OMat"}, "values": {"band_gap_eV": 4.11, "gap_type": "indirect", "valence_top_at": "Γ", "conduction_bottom_at": "near k = (0.76, 0, 0)", "least_direct_gap_eV": 4.54, "least_direct_gap_at": "near k = (0.73, 0, 0)", "band_gap_with_spin_orbit_eV": 4.11}, "ground_state": {"method": "r²SCAN", "program": "dft", "energy_above_hull_meV_per_atom": 15, "band_gap_eV": 3.4, "magnetic_order": "none"}, "notes_on_the_results": {"notes": ["Spin–orbit coupling doesn't change the gap in r²SCAN on this structure, and so is taken not to change HSE06's.", "The remaining notes are on the crystal's structure and ground state.", "The crystal lies 15 meV per atom above another structure of this formula, one built by analogy with a form of CaBeH₄, in space group P2_1/c."]}, "run_times": {"this_property": ["HSE06 single point with band energies (12 atoms, 32 k-points, bands at 4 k-points): 8 s on 16 vCPUs (AMD EPYC).", "r²SCAN+SOC single point with band energies (12 atoms, 72 k-points, with a search for the band edges over many further k-points): 9 s on 16 vCPUs (Intel Xeon).", "Together these used 4.5 vCPU-minutes.", "Of these, the runs added for a study of the band edges with spin–orbit coupling (methods run: r²SCAN+SOC) used 2.4 vCPU-minutes.", "A calculation may also rest on runs that weren't added for it."]}}